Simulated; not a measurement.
{"formula": "NaNb2PS10", "space_group": "C2/c", "property": "orbital make-up of the electronic states", "method": {"name": "r²SCAN+rVV10, with Löwdin's projections of the states", "program": "our DFT code", "known_error": "In our tests on 61 crystals, our DFT code and VASP agreed within 0.05 eV on a centre and 1 point on a share nine times in ten, but another choice of orbitals often changes a share by 10 to 60% of itself, and typically moves a centre by 0.1 eV, or by 0.3 for an early metal's d and 0.7 for a metal's p."}, "notes": ["Our DFT code projects the states on free atoms' orbitals, made orthogonal by Löwdin's method, and our own script averages over energy, so counts and shares are approximate.", "A shell's centre is the mean energy of the middle 80% of its filled states, over all its element's atoms, and its marks are the means around their 10% and 90% points. Its count includes its share of the bonds, so a formally empty shell has one too.", "Energies are from the valence-band top, and states are counted down to −17 eV. A shell may have gaps between its marks, so its centre is a mean and needn't be a level. Weight in a distant band can pull a mark far out, and the centre too.", "The shares of the highest filled and the lowest empty state are means over any states that are degenerate with them. Those within 0.3 eV can differ, since a flatter band nearby can outweigh that state.", "The rest of the states lies in shells that aren't named, such as most elements' outer s, or in no orbital, as between the atoms. Most metals' empty p shells aren't projected on, so their neighbours' counts and shares take in part of that weight.", "The remaining notes are on the crystal's structure and ground state.", "The gap in r²SCAN+rVV10 is typically 20 to 30% too narrow, by our tests."], "values": {"filled_shells": {"Nb 4d": {"electrons_per_atom": 4.0, "centre_eV": null, "lower_mark_eV": null, "upper_mark_eV": -0.2}, "P 3p": {"electrons_per_atom": 2.8, "centre_eV": null, "lower_mark_eV": null, "upper_mark_eV": -4.6}, "S 3p": {"electrons_per_atom": 4.4, "centre_eV": -3.59, "lower_mark_eV": -6.8, "upper_mark_eV": -1.3}}, "shares_within_0.3_eV_of_the_valence_band_top_percent": {"Nb 4d": 69, "S 3p": 28, "the rest": 4}, "shares_within_0.3_eV_of_the_conduction_band_bottom_percent": {"S 3p": 55, "Nb 4d": 33, "P 3p": 2, "the rest": 11}, "shares_of_the_highest_filled_state_percent": {"Nb 4d": 68, "S 3p": 29, "the rest": 3}, "shares_of_the_lowest_empty_state_percent": {"S 3p": 57, "Nb 4d": 24, "the rest": 18}}, "structure": {"cell": {"a": 24.829, "b": 7.773, "c": 12.921, "beta": 91.41}, "sites": [["Na", "8f", 0.0576, 0.0038, 0.115], ["Nb", "8f", 0.1413, 0.4332, 0.2218], ["Nb", "8f", 0.1418, 0.44, 0.5132], ["P", "8f", 0.1037, 0.1039, 0.3697], ["S", "8f", 0.0512, 0.0904, 0.8717], ["S", "8f", 0.0678, 0.3858, 0.6473], ["S", "8f", 0.0685, 0.3778, 0.0784], ["S", "8f", 0.0702, 0.3488, 0.3648], ["S", "8f", 0.1489, 0.1017, 0.2393], ["S", "8f", 0.1508, 0.1093, 0.5018], ["S", "8f", 0.1579, 0.3474, 0.8666], ["S", "8f", 0.2112, 0.451, 0.3708], ["S", "8f", 0.2126, 0.3688, 0.097], ["S", "8f", 0.2132, 0.3834, 0.6445]], "relaxed_in": "r²SCAN+rVV10", "starting_structure": "a calculated one from the Materials Project"}, "ground_state": {"method": "r²SCAN+rVV10", "program": "our DFT code", "energy_above_hull_meV_per_atom": 0, "magnetic_order": "none"}, "notes_on_the_results": {"notes": ["Part of Nb 4d lies far down, among the s bands, which pull its lower mark down to −9.9 eV, and can pull its centre too, which comes out at −3.16 eV, so neither is given as a value.", "Part of P 3p lies far down, among the s bands, which pull its lower mark down to −13.6 eV, and can pull its centre too, which comes out at −8.38 eV, so neither is given as a value."]}, "run_times": {"this_property": ["Our DFT code, r²SCAN+rVV10 single point with density of states (56 atoms, 48 k-points, 320-point k-mesh for the density of states): 17 min on 16 vCPUs (AMD EPYC)."]}}